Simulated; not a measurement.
{"formula": "Ca3Ce2PaN6", "space_group": "C2/m", "property": "relaxed structure and formation energy", "method": {"name": "r²SCAN", "program": "our DFT code", "known_error": "On compounds of Pa to Cm in our tests, with or without rVV10, it missed over 50 measured formation enthalpies by 0.07 to 0.08 eV per atom and 147 volumes by 2.2% on average. Its competing phases and elements may have used any of our builds. Put on one zero, their energies agreed within 0.13 meV per atom in nine of ten, but about one magnetic run in fifty ended in another state."}, "notes": ["A learned potential took the relaxation's first steps, and DFT finished it. No distortion of lower symmetry was looked for, except any that an order of spins or orbitals brings, so the crystal may be unstable against one.", "The values with spin–orbit coupling rest on a further run, with no atom moved and the spins started along c. All the others leave it out. With Pa to Cm we haven't tested the coupling's effect on the formation energy against measurement, and it can differ much between functionals and between programs.", "The hull is built from a list of measured and predicted phases of these elements, in the same method. Most of those were relaxed by a learned potential and then loosely by DFT, which in a few left the potential's cell as it was.", "In our tests the cohesive energies of Th to Cm missed by up to 1 eV per atom.", "The states at the Fermi level are averaged over about 0.1 eV.", "A label such as Ca1 counts that element's sites, in the structure's order.", "The formation energy is relative to fcc Ca, fcc Ce, tetragonal Pa and N₂ molecules.", "Our list of phases has no other structure of this formula, so none was compared.", "Few compounds of Pa have been made, so a missing competing phase is likelier than usual.", "r²SCAN leaves the 4f electron of trivalent Ce at the Fermi level, which can make an insulator a metal. A partly filled 4f shell has several states in r²SCAN, and a calculation can end in one that is up to 0.1 eV per atom above the lowest.", "Protactinium has no stable isotope, so this crystal is radioactive.", "r²SCAN can give a metal moments that are too large, or that the real one lacks, and can choose the wrong order.", "The moment on Ce is the spin alone, without the orbital moment, which opposes the spin and is usually larger."], "caution": "Some of these results are doubtful; see the notes after them.", "structure": {"cell": {"a": 6.197, "b": 10.731, "c": 6.075, "beta": 109.92}, "sites": [["Ca", "2a", 0, 0, 0], ["Ca", "4g", 0, 0.3341, 0], ["Ce", "4h", 0, 0.1667, 0.5], ["Pa", "2d", 0, 0.5, 0.5], ["N", "4i", 0.2561, 0, 0.719], ["N", "8j", 0.2328, 0.3413, 0.7225]], "relaxed_in": "r²SCAN", "before_relaxation": {"source": "a calculated one from the Alexandria database", "space_group": "C2/m", "cell": {"a": 6.21, "b": 10.754, "c": 6.088, "beta": 109.92}, "sites": [["Ca", "2a", 0, 0, 0], ["Ca", "4g", 0, 0.3337, 0], ["Ce", "4h", 0, 0.1667, 0.5], ["Pa", "2d", 0, 0.5, 0.5], ["N", "4i", 0.254, 0, 0.7174], ["N", "8j", 0.2329, 0.3406, 0.7205]]}}, "values": {"formation_energy_eV_per_atom": -1.62, "energy_above_hull_meV_per_atom": 9, "cohesive_energy_eV_per_atom": 5.73, "band_gap_eV": 0.0, "states_at_fermi_level_per_eV_per_atom": 0.55, "unenhanced_sommerfeld_coefficient_mJ_per_K2_per_mol_of_atoms": 1.29, "density_g_per_cm3": 6.26, "volume_Å3_per_atom": 15.82, "magnetic_order": "ferromagnetic", "kind_of_order_is_decided_in_this_method": false, "net_moment_μB_per_formula_unit": 1.0, "formation_energy_with_spin_orbit_eV_per_atom": -1.63, "band_gap_with_spin_orbit_eV": 0.0, "states_at_fermi_level_with_spin_orbit_per_eV_per_atom": 0.55, "dimensions_of_bonding": 3, "is_polar": false, "nearest_neighbours_Å": {"Pa–N": 2.33, "Ce–N": 2.46, "Ca–N": 2.57}, "neighbours": {"Ca1": "6 N (4 at 2.57 and 2 at 2.70 Å) [CaN₆ octahedron, angles 83 to 97°]", "Ca2": "6 N (4 at 2.57 and 2 at 2.69 Å) [CaN₆ octahedron, angles 83 to 95°]", "Ce": "6 N (2 at 2.46 and 4 at 2.47 Å), 6 Ca (2 at 3.52 and 4 at 3.53 Å), 3 Pa at 3.58 Å and 3 Ce at 3.58 Å [CeN₆ octahedron, angles 81 to 96°]", "Pa": "6 N (2 at 2.33 and 4 at 2.34 Å), 6 Ca at 3.52 Å and 6 Ce at 3.58 Å [PaN₆ octahedron, angles 86 to 94°]", "N1": "1 Pa at 2.33 Å, 2 Ce at 2.46 Å and 3 Ca (2 at 2.57 and 1 at 2.70 Å)", "N2": "1 Pa at 2.34 Å, 2 Ce at 2.47 Å and 3 Ca (2 at 2.57 and 1 at 2.69 Å)"}, "shortest_distances_of_other_pairs_Å": {"Ca–Ca": 3.56}, "lowest_mixture_of_other_formulas": [{"formula": "Ca2PaN3", "space_group": "Fddd", "share_of_atoms": 0.5, "formation_energy_eV_per_atom": -1.677, "structure_is_by_analogy": true}, {"formula": "CaCeN2", "space_group": "R-3m", "share_of_atoms": 0.333, "formation_energy_eV_per_atom": -1.522, "structure_is_by_analogy": true}, {"formula": "CeN", "space_group": "Fm-3m", "share_of_atoms": 0.167, "formation_energy_eV_per_atom": -1.7, "structure_is_from": "the Materials Project"}], "energy_above_that_mixture_meV_per_atom": 9}, "repeats": [{"of": "relaxation and ground state", "report": ["VASP relaxed Ca₃Ce₂PaN₆ again in r²SCAN, from our DFT code's structure but with its own starting spins, with VASP's own PAW files and energies of the elements. Our DFT code's values are in brackets.", "It has space group C2/m, with a = 6.197 Å (6.197 Å), b = 10.732 Å (10.731 Å), c = 6.076 Å (6.075 Å), β = 109.93° (109.92°), and no atom shifted by more than 0.002 Å within the cell.", "Formation energy: −1.627 eV per atom (−1.620).", "Volume: 15.83 Å³ per atom (15.82).", "Gap: 0.00 eV (0.00).", "Net moment: 1.00 μB per formula unit (1.00).", "Largest site moment: 0.47 μB (0.47).", "Magnetism: undecided, since the lowest states are too close to rank with confidence. One has opposed spins and no net moment, and the results here are for another, which is ferromagnetic, with a net moment of 1.00 μB per formula unit (μ₀M = 0.061 T). The moments within atomic spheres, whose radii are about 0.4 of each atom's shortest bond and so grow with it, are Ce 0.47 μB.", "This is the lowest state found from 14 collinear starts. On the structure relaxed from parallel spins, rougher runs with fewer k-points give the states these energies in meV per Ce, by the share of Ce–Ce pairs that are opposed: parallel, 0; none at 3.58 Å and all at 6.07 Å, +1.0; 1/3 at 3.58 Å and 1/4 at 6.07 Å, +5.6; 1/3 at 3.58 Å and 3/4 at 6.07 Å, +5.7; all at 3.58 Å and half at 6.07 Å, +23. With the full k-points, and relaxed only where that promised a gain, the best other state lies 1.2 meV per Ce higher. The list leaves out further states, from +6.0 up."], "run_times": {"this_calculation": ["The learned potential PET-OMat, finite-difference Hessian to precondition DFT's relaxation (12 atoms): 11 s on 4 vCPUs (AMD EPYC)."]}}], "notes_on_the_results": {"notes": ["Through its 6 N, each Ca shares edges with 6 Ca, 4 Ce and 2 Pa, and corners with 4 Ce and 2 Pa. Through its 6 N, Ce shares edges with 6 Ca, 3 Ce and 3 Pa, and corners with 6 Ca. Through its 6 N, Pa shares edges with 6 Ca and 6 Ce, and corners with 6 Ca.", "The magnetic order is undecided, since the lowest states are too close to rank with confidence.", "Its Fermi level lies about 0.2 eV above a gap of about 1.5 eV, with 1 electron between them for every 12 atoms. DFT can miss strong correlation in the 5f bands of protactinium, so the real states at the Fermi level may be quite different."]}, "run_times": {"relaxation_and_ground_state": ["The learned potential PET-MAD, first guess at the structure, which DFT may not use (12 atoms): 18 s on 4 vCPUs (AMD EPYC).", "Our DFT code, r²SCAN single point (12 atoms, 60 k-points, spin-polarised): 17 s on 4 vCPUs (Intel Xeon).", "Our DFT code, r²SCAN single point, 20 runs: from 8 s (12 atoms, 294 k-points, light settings) to 80 s (24 atoms, 256 k-points, spin-polarised) on 16 vCPUs, summing to 13 min.", "Our DFT code, r²SCAN relaxation (12 atoms, 6×6×6 k-mesh, spin-polarised, 6 steps): 31 s on 16 vCPUs (Intel Xeon).", "Our DFT code, r²SCAN single point with band energies, 2 runs (12 atoms, 8×8×8 k-mesh, spin-polarised): 34 s (bands at 17 k-points) and 45 s (bands at 320 k-points) on 16 vCPUs (Intel Xeon).", "Our DFT code, r²SCAN single point with density of states (12 atoms, 5×5×5 k-mesh, 10×10×10 k-mesh for the density of states, spin-polarised): 20 s on 16 vCPUs (Intel Xeon).", "Our DFT code, r²SCAN+SOC single point with density of states (12 atoms, 5×5×5 k-mesh, 10×10×10 k-mesh for the density of states): 1.9 min on 16 vCPUs (Intel Xeon).", "Together these used 4.5 vCPU-hours."]}}